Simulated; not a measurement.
{"formula": "KMo2SbO8", "space_group": "P-1", "property": "orbital make-up of the electronic states", "method": {"name": "r²SCAN, with Löwdin's projections of the states", "program": "our DFT code", "known_error": "In our tests on 61 crystals, our DFT code and VASP agreed within 0.05 eV on a centre and 1 point on a share nine times in ten, but another choice of orbitals often changes a share by 10 to 60% of itself, and typically moves a centre by 0.1 eV, or by 0.3 for an early metal's d and 0.7 for a metal's p."}, "notes": ["Our DFT code projects the states on free atoms' orbitals, made orthogonal by Löwdin's method, and our own script averages over energy, so counts and shares are approximate.", "A shell's centre is the mean energy of the middle 80% of its filled states, over all its element's atoms, and its marks are the means around their 10% and 90% points. Its count includes its share of the bonds, so a formally empty shell has one too.", "What a shell has below the lowest energy that is counted, as in the 2s bands of N, O and F, is left out, so its count can be short.", "Energies are from the valence-band top, and states are counted down to −12 eV, or −17 for K 3p and Sb 5s. A shell may have gaps between its marks, so its centre is a mean and needn't be a level. Weight in a distant band can pull a mark far out, and the centre too.", "The shares of the highest filled and the lowest empty state are means over any states that are degenerate with them. Those within 0.3 eV can differ, since a flatter band nearby can outweigh that state.", "The rest of the states lies in shells that aren't named, such as most elements' outer s, or in no orbital, as between the atoms. Most metals' empty p shells aren't projected on, so their neighbours' counts and shares take in part of that weight.", "These states are calculated without spin–orbit coupling, which would split Sb 5p.", "The remaining notes are on the crystal's structure and ground state.", "The gap in r²SCAN is typically 20 to 30% too narrow, by our tests."], "structure": {"cell": {"a": 4.989, "b": 7.675, "c": 10.357, "alpha": 91.66, "beta": 100.3, "gamma": 106.81}, "sites": [["K", "2i", 0.0694, 0.4634, 0.1927], ["Mo", "2i", 0.1467, 0.2558, 0.5729], ["Mo", "2i", 0.2894, 0.1366, 0.9642], ["Sb", "2i", 0.4372, 0.0218, 0.3015], ["O", "2i", 0.0066, 0.3043, 0.4187], ["O", "2i", 0.1223, 0.0197, 0.1135], ["O", "2i", 0.1335, 0.7957, 0.3255], ["O", "2i", 0.2316, 0.3447, 0.9754], ["O", "2i", 0.3055, 0.0748, 0.5411], ["O", "2i", 0.3703, 0.8348, 0.9368], ["O", "2i", 0.3864, 0.1313, 0.7971], ["O", "2i", 0.3985, 0.4517, 0.6475]], "relaxed_in": "r²SCAN", "starting_structure": "a calculated one from the Materials Project"}, "values": {"filled_shells": {"K 3p": {"electrons_per_atom": 6.0, "centre_eV": -11.55, "lower_mark_eV": -11.6, "upper_mark_eV": -11.5}, "Mo 4d": {"electrons_per_atom": 3.4, "centre_eV": -4.47, "lower_mark_eV": -5.8, "upper_mark_eV": -3.0}, "Sb 5s": {"electrons_per_atom": 1.6, "centre_eV": -5.76, "lower_mark_eV": -8.7, "upper_mark_eV": -0.4}, "Sb 5p": {"electrons_per_atom": 1.4, "centre_eV": -3.79, "lower_mark_eV": -5.9, "upper_mark_eV": -0.6}, "O 2p": {"electrons_per_atom": 4.8, "centre_eV": -2.92, "lower_mark_eV": -5.4, "upper_mark_eV": -1.3}}, "shares_within_0.3_eV_of_the_valence_band_top_percent": {"O 2p": 60, "Sb 5s": 21, "Sb 5p": 13, "Mo 4d": 4, "the rest": 3}, "shares_within_0.3_eV_of_the_conduction_band_bottom_percent": {"Mo 4d": 62, "O 2p": 29, "Sb 5p": 4, "the rest": 5}, "shares_of_the_highest_filled_state_percent": {"O 2p": 59, "Sb 5s": 22, "Sb 5p": 13, "Mo 4d": 3, "the rest": 3}, "shares_of_the_lowest_empty_state_percent": {"Mo 4d": 63, "O 2p": 26, "Sb 5p": 6, "the rest": 5}}, "ground_state": {"method": "r²SCAN", "program": "our DFT code", "energy_above_hull_meV_per_atom": 0, "magnetic_order": "none"}, "notes_on_the_results": {"notes": ["The highest energy at which K 3p holds most of the states is −11.46 eV, and the next band begins 2.60 eV above that."]}, "run_times": {"this_property": ["Our DFT code, r²SCAN single point with density of states (24 atoms, 72 k-points, 576-point k-mesh for the density of states): 87 s on 16 vCPUs (AMD EPYC)."]}}